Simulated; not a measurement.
{"formula": "Hf2BC", "space_group": "Cmcm", "property": "Bader charges", "method": {"name": "r²SCAN, with Bader's analysis of the density", "program": "our DFT code", "known_error": "In our tests on over 100 crystals, our DFT code's and VASP's mean charges of an element differed by 0.01 e in the median, and by about 0.3 e at most, in perchlorates, where our DFT code's match a calculation with all the electrons."}, "notes": ["Sites are numbered by element in the order of the structure's list, and are given only where an element's atoms differ by 0.05 e or more.", "A Bader charge is not an oxidation state: in a salt it's usually smaller, and in an alloy it also counts how the atoms share the space.", "Our own script averages the atoms' charges, and gives any maximum of the density on a bond between two like atoms of a non-metal or metalloid to those atoms.", "Electrons between the atoms, as in an electride, count as an atom's unless the density has a maximum there.", "The values leave out spin–orbit coupling."], "structure": {"cell": {"a": 3.38, "b": 18.81, "c": 3.232}, "sites": [["Hf", "4c", 0, 0.07, 0.25], ["Hf", "4c", 0, 0.3085, 0.25], ["B", "4c", 0, 0.4736, 0.25], ["C", "4c", 0, 0.1888, 0.25]], "relaxed_in": "r²SCAN", "starting_structure": "a calculated one from the Alexandria database"}, "values": {"mean_charges_e": {"Hf": 1.79, "B": -1.38, "C": -2.2}, "charges_of_unlike_sites_e": {"Hf1": 1.66, "Hf2": 1.92}, "mean_basin_volumes_Å3": {"Hf": 12.4, "B": 12.4, "C": 14.2}}, "ground_state": {"method": "r²SCAN", "program": "our DFT code", "energy_above_hull_meV_per_atom": 45, "magnetic_order": "none"}, "run_times": {"this_property": ["Our DFT code, r²SCAN single point with Bader charges (8 atoms, 880 k-points): 29 s on 4 vCPUs (AMD EPYC)."]}}